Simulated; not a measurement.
{"formula": "Sr2HfRuO6", "space_group": "I4/m", "property": "magnetic moments under pressure", "method": {"name": "r²SCAN, from cells of slightly less and more volume with the shape and atoms relaxed, at 0 K", "program": "dft", "known_error": "In our tests of r²SCAN on three strongly magnetic metals, the net moment's fall with pressure was within 12% of the measured one in two of them, but three times too small in YFe₂, and in 29 crystals whose d ln m/d ln V was 1 or more, another meta-GGA found no magnetic order in half, and typically differed by a factor of two in the rest."}, "notes": ["The values leave out spin–orbit coupling.", "The remaining notes are on the crystal's structure and ground state.", "Without a U, r²SCAN can turn an insulating oxide or halide with moments into a metal.", "The magnetic orders were compared without spin–orbit coupling, which is strong on Ru, and can change which is lowest.", "r²SCAN can give a metal moments that are too large, or that the real one lacks, and can choose the wrong order."], "caution": "Some of these results are doubtful; see the notes after them.", "structure": {"cell": {"a": 5.643, "c": 8.088}, "sites": [["Sr", "4d", 0, 0.5, 0.25], ["Hf", "2a", 0, 0, 0], ["Ru", "2b", 0, 0, 0.5], ["O", "4e", 0, 0, 0.2541], ["O", "8h", 0.2157, 0.2937, 0]], "relaxed_in": "r²SCAN", "starting_structure": "a calculated one, made by putting other elements into a structure from the Materials Project or the Crystallography Open Database and relaxing it with the learned potential PET-OMat"}, "values": {"log_moment_slope_with_log_volume": 0.09, "hydrostatic_bulk_modulus_GPa": 178}, "ground_state": {"method": "r²SCAN", "program": "dft", "energy_above_hull_meV_per_atom": 8, "magnetic_order": "ferromagnetic"}, "notes_on_the_results": {"notes": ["With 2% less and more volume (steps of 0.02 in ln V), and the shape and atoms relaxed, in the same magnetic order, the pressure changes by +3.71 and −3.40 GPa, which is a bulk modulus of 178 GPa. Each 1% of volume changes a by 0.37% and c by 0.26%.", "The integral of the spin density's size, which is 0.22 μB per atom, changes by −0.19% when squeezed and by +0.19% when stretched, so d ln m/d ln V is 0.09. The net moment doesn't change.", "Its elastic constants didn't settle whether the structure is mechanically stable, and these results are for it with its symmetry kept.", "The remaining notes are on the crystal's structure and ground state.", "The Ru ions lie on a symmetry axis and, by a rough count from the net moment, may have their d level partly filled. Uniform strains that split it led to no clearly lower state, but no run started from a Jahn–Teller distortion that alternates from ion to ion. So r²SCAN could have missed a gap that needs such a distortion, or an order of the orbitals or charges."]}, "run_times": {"this_property": ["r²SCAN relaxation in a fixed cell, 7 runs (10 atoms, 9×9×9 k-mesh, spin-polarised): from 13 s (1 step) to 43 s (4 steps) on 16 vCPUs (AMD EPYC), summing to 3.3 min."]}}